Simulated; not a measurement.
{"formula": "Ba2ZnUO6", "space_group": "Fm-3m", "property": "dielectric response", "method": {"name": "r²SCAN perturbation theory, at 0 K", "program": "dft", "known_error": "In our tests against measurements, in r²SCAN, electronic permittivities under 5, in transition metals' compounds, were typically 10% off (4 crystals), and static ones from 20 to 40 were 16% off (20, mostly measured at room temperature), but no tested crystal had Pa or a heavier actinide."}, "notes": ["The indices and the reflectance, at normal incidence, hold well below the gap and above the vibrations, and the polarisability is by Clausius and Mossotti's relation.", "Tensors have x along a and y in the plane of a and b, and a Born tensor is that of the atom at its site's listed position, with a row for each direction of the field.", "The listed frequencies are harmonic, at Γ and transverse, with each degenerate set given once, and a negative one is imaginary. Stability away from Γ wasn't calculated.", "The values leave out spin–orbit coupling.", "The remaining notes are on the crystal's structure and ground state.", "Where empty 5f levels set the gap, that in r²SCAN can be far narrower than a hybrid functional's, and we haven't tested it against measurement.", "With spin–orbit coupling a gap in r²SCAN is usually too narrow, so it needn't be nearer the real one than the gap without."], "caution": "Some of these results are doubtful; see the notes after them.", "values": {"static_permittivity": 21.5, "electronic_permittivity": 4.51, "ionic_permittivity": 17.0, "refractive_index": 2.12, "principal_refractive_indices": [2.124, 2.124, 2.124], "birefringence": 0.0, "reflectance_below_the_gap": 0.129, "electronic_polarisability_Å3_per_formula_unit": 19.1, "static_permittivity_tensor": [[21.5, 0, 0], [0, 21.5, 0], [0, 0, 21.5]], "electronic_permittivity_tensor": [[4.51, 0, 0], [0, 4.51, 0], [0, 0, 4.51]], "born_charges_e": [{"site": "Ba", "mean": 2.75}, {"site": "Zn", "mean": 3.11}, {"site": "U", "mean": 5.34}, {"site": "O", "mean": -2.32, "tensor": [[-3.66, 0, 0], [0, -1.65, 0], [0, 0, -1.65]]}], "infrared_active_frequencies_cm-1": [104, 175, 267, 552], "permittivity_that_each_adds": [8.32, 3.8, 3.39, 1.52], "other_optical_frequencies_cm-1": [-23, 100, 225, 337, 343, 743], "highest_polar_longitudinal_frequency_cm-1": 665}, "structure": {"cell": {"a": 8.398}, "sites": [["Ba", "8c", 0.25, 0.25, 0.25], ["Zn", "4a", 0, 0, 0], ["U", "4b", 0.5, 0.5, 0.5], ["O", "24e", 0.2523, 0, 0]], "relaxed_in": "r²SCAN", "starting_structure": "a calculated one from the Materials Project"}, "measured": ["The measured highest Raman-active phonon that isn't an LO mode is 762 cm⁻¹, by Raman scattering (Liegeois-Duyckaerts and Tarte, Spectrochimica Acta Part A, 1974).", "A measured frequency includes anharmonicity, which a harmonic one leaves out, and a mode that the measurement doesn't see can lie higher."], "ground_state": {"method": "r²SCAN", "program": "dft", "energy_above_hull_meV_per_atom": 5, "magnetic_order": "none"}, "notes_on_the_results": {"notes": ["Of the 17.0 that the ions add to the mean permittivity, 8.32 comes from the vibration at 104 cm⁻¹ (kinetic energy 59% Ba, 23% U and 14% O), 3.80 from that at 175 cm⁻¹ (86% Zn) and 3.39 from that at 267 cm⁻¹ (74% O and 26% U).", "The lowest optical vibration's kinetic energy is 100% O, and the highest one's 100% O.", "The lowest frequency is too near zero to tell whether the crystal would distort, since for such a vibration a real one under 32 cm⁻¹ can't be told from an imaginary one.", "The structure's symmetry forbids piezoelectricity."]}, "run_times": {"this_property": ["r²SCAN DFPT Γ-point phonons, permittivity and Born charges with their ground state (10 atoms, 5×5×5 k-mesh, 6×6×6 k-mesh for the field's response in a reduced basis, 10×10×10 k-mesh for the sum of the electric susceptibility): 2.1 min on 16 vCPUs (AMD EPYC)."]}}